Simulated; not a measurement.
{"formula": "Y6BiSb2As3", "space_group": "C2/m", "property": "Bader charges", "method": {"name": "r²SCAN+rVV10, with Bader's analysis of the density", "program": "our DFT code", "known_error": "In our tests on over 100 crystals, our DFT code's and VASP's mean charges of an element differed by 0.01 e in the median, and by about 0.3 e at most, in perchlorates, where our DFT code's match a calculation with all the electrons."}, "notes": ["A Bader charge is not an oxidation state: in a salt it's usually smaller, and in an alloy it also counts how the atoms share the space.", "Our own script averages the atoms' charges, and gives any maximum of the density on a bond between two like atoms of a non-metal or metalloid to those atoms.", "Electrons between the atoms, as in an electride, count as an atom's unless the density has a maximum there.", "The values leave out spin–orbit coupling."], "structure": {"cell": {"a": 18.581, "b": 4.228, "c": 8.538, "beta": 104.02}, "sites": [["Y", "4i", 0.1634, 0, 0.5924], ["Y", "4i", 0.1719, 0, 0.0747], ["Y", "4i", 0.4961, 0, 0.2632], ["Bi", "2a", 0, 0, 0], ["Sb", "4i", 0.3335, 0, 0.667], ["As", "2c", 0, 0, 0.5], ["As", "4i", 0.3335, 0, 0.1672]], "relaxed_in": "r²SCAN+rVV10", "starting_structure": "a calculated one from the Alexandria database"}, "values": {"mean_charges_e": {"Y": 1.77, "Bi": -1.61, "Sb": -1.71, "As": -1.86}, "mean_basin_volumes_Å3": {"Y": 16.3, "Bi": 41.5, "Sb": 40.7, "As": 35.0}}, "ground_state": {"method": "r²SCAN+rVV10", "program": "our DFT code", "energy_above_hull_meV_per_atom": 24, "magnetic_order": "none"}, "run_times": {"this_property": ["Our DFT code, r²SCAN+rVV10 single point with Bader charges (12 atoms, 288 k-points): 22 s on 16 vCPUs (AMD EPYC)."]}}